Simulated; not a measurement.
{"formula": "Ag2Te3", "space_group": "R-3m", "property": "orbital make-up of the electronic states", "method": {"name": "r²SCAN+rVV10, with Löwdin's projections of the states", "program": "our DFT code", "known_error": "In our tests on 61 crystals, our DFT code and VASP agreed within 0.05 eV on a centre and 1 point on a share nine times in ten, but another choice of orbitals often changes a share by 10 to 60% of itself, and typically moves a centre by 0.1 eV, or by 0.3 for an early metal's d and 0.7 for a metal's p."}, "notes": ["Our DFT code projects the states on free atoms' orbitals, made orthogonal by Löwdin's method, and our own script averages over energy, so counts and shares are approximate.", "A shell's centre is the mean energy of the middle 80% of its filled states, over all its element's atoms, and its marks are the means around their 10% and 90% points. Its count includes its share of the bonds, so a formally empty shell has one too.", "Energies are from the Fermi level, and states are counted down to −12 eV, or −17 for Te 5s and Te 5p. A shell may have gaps between its marks, so its centre is a mean and needn't be a level. Weight in a distant band can pull a mark far out, and the centre too.", "Densities of states are of both spins, and are converged to about 5%, except beside narrow peaks and in dips. Those at the Fermi level are averaged over about 0.1 eV, so beside a steep edge they take in its tail.", "The rest of the states lies in shells that aren't named, such as most elements' outer s, or in no orbital, as between the atoms. Most metals' empty p shells aren't projected on, so their neighbours' counts and shares take in part of that weight.", "These states are calculated without spin–orbit coupling, which would split Te 5p."], "values": {"filled_shells": {"Ag 4d": {"electrons_per_atom": 9.8, "centre_eV": -4.84, "lower_mark_eV": -5.6, "upper_mark_eV": -3.5}, "Te 5s": {"electrons_per_atom": 1.9, "centre_eV": -11.53, "lower_mark_eV": -12.8, "upper_mark_eV": -7.0}, "Te 5p": {"electrons_per_atom": 4.3, "centre_eV": -3.16, "lower_mark_eV": -5.8, "upper_mark_eV": -0.7}}, "states_at_the_fermi_level_per_eV_per_atom": 0.53, "mean_states_per_eV_per_atom_in_ranges_from_the_fermi_level": {"−1.5 to 0 eV": 0.52, "−0.3 to 0 eV": 0.45, "0 to 0.3 eV": 0.61, "0 to 1.5 eV": 0.53}, "shares_at_the_fermi_level_percent": {"Te 5p": 80, "Ag 4d": 9, "Te 5s": 2, "the rest": 9}, "states_at_the_fermi_level_per_eV_per_atom_of_its_element": {"Ag 4d": 0.12, "Te 5s": 0.017, "Te 5p": 0.71}}, "structure": {"cell": {"a": 4.167, "c": 25.335}, "sites": [["Ag", "6c", 0, 0, 0.3982], ["Te", "3a", 0, 0, 0], ["Te", "6c", 0, 0, 0.2076]], "relaxed_in": "r²SCAN+rVV10", "starting_structure": "a calculated one from the Alexandria database"}, "ground_state": {"method": "r²SCAN+rVV10", "program": "our DFT code", "energy_above_hull_meV_per_atom": 59, "magnetic_order": "none"}, "notes_on_the_results": {"notes": ["Within 1.5 eV of the Fermi level the density of states, per eV and atom and averaged over about 0.1 eV, is highest (0.67) at −1.45 eV. Within 1.5 eV of the Fermi level it is lowest (0.15) at the upper end of that range."]}, "run_times": {"this_property": ["Our DFT code, r²SCAN+rVV10 single point with density of states (5 atoms, 10×10×10 k-mesh, 18×18×18 k-mesh for the density of states): 22 s on 16 vCPUs (AMD EPYC)."]}}